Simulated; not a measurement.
{"formula": "YFeSbO6", "space_group": "P312", "property": "Bader charges", "method": {"name": "r²SCAN+U (U = 2.5 eV on Fe), with Bader's analysis of the density", "program": "our DFT code", "known_error": "In our tests on over 100 crystals, our DFT code's and VASP's mean charges of an element differed by 0.01 e in the median, and by about 0.3 e at most, in perchlorates, where our DFT code's match a calculation with all the electrons."}, "notes": ["Sites are numbered by element in the order of the structure's list, and are given only where an element's atoms differ by 0.05 e or more.", "A range is over the atoms of one site, which the magnetic order or its distortion makes unlike.", "A Bader charge is not an oxidation state: in a salt it's usually smaller, and in an alloy it also counts how the atoms share the space.", "Our own script averages the atoms' charges, and gives any maximum of the density on a bond between two like atoms of a non-metal or metalloid to those atoms.", "The values leave out spin–orbit coupling.", "The remaining notes are on the crystal's structure and ground state.", "In our tests on oxides, the gap in r²SCAN with a U missed measured ones by 0.5 eV on average, and was about as often too wide as too narrow.", "r²SCAN+U can choose the wrong magnetic order, or give one to a crystal that really has none."], "caution": "The crystal's structure or ground state is in some doubt; see the notes after the results.", "structure": {"cell": {"a": 5.123, "c": 4.897}, "sites": [["Y", "1a", 0, 0, 0], ["Fe", "1d", "1/3", "2/3", 0.5], ["Sb", "1f", "2/3", "1/3", 0.5], ["O", "6l", 0.0048, 0.3647, 0.279]], "relaxed_in": "r²SCAN+U (U = 2.5 eV on Fe)", "starting_structure": "a calculated one, made by putting other elements into a structure from the Materials Project or the Crystallography Open Database and relaxing it with the learned potential PET-OMat"}, "values": {"mean_charges_e": {"Y": 2.35, "Fe": 1.99, "Sb": 3.07, "O": -1.24}, "charges_of_unlike_sites_e": {"O": {"from": -1.29, "to": -1.2}}, "mean_basin_volumes_Å3": {"Y": 12.9, "Fe": 6.9, "Sb": 8.8, "O": 13.8}}, "ground_state": {"method": "r²SCAN+U", "program": "our DFT code", "energy_above_hull_meV_per_atom": 80, "magnetic_order": "ferromagnetic", "kind_of_order_is_decided_in_this_method": false}, "notes_on_the_results": {"notes": ["The remaining notes are on the crystal's structure and ground state.", "The magnetic order is undecided, since the lowest states are too close to rank with confidence.", "A distortion to a lower symmetry strains the crystal by up to 2.8% and shifts atoms by up to 0.08 Å, which is averaged out in the structure that is given."]}, "run_times": {"this_property": ["Our DFT code, r²SCAN+U single point with Bader charges (9 atoms, 360 k-points, spin-polarised): 28 s on 16 vCPUs (AMD EPYC)."]}}